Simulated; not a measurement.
{"molecule": "PdCp(OH)", "what": "The cross section and rate for the ionisation of (cyclopentadienyl)(hydroxo)palladium by electrons, with its polarisability, in the gas", "formula": "C5H6OPd", "ligands": {"Cp": "cyclopentadienyl", "OH": "hydroxo"}, "about": "Each species is calculated as one molecule in vacuum, in its lowest form found. Molecules are chosen to fill series, and some have never been made.", "series": ["The ions of MCp(OH), in the gas", "The ions of Pd(OH)X, in the gas", "The ions of PdCpX, in the gas", "The ions of PdCp₂₋ₙ(OH)ₙ, in the gas"], "method": {"structure": "The lowest form found of the neutral, a triplet, from starts that the learned potential OrbMol-v2 proposed. It was relaxed in ωB97X-D3(BJ), in PySCF.", "cross_section": "The binary-encounter-Bethe (BEB) model of Kim and Rudd (Phys. Rev. A 50, 3954), a formula with no fitted constant, on the binding and kinetic energies of Hartree–Fock orbitals from PySCF 2.15.1. Those are in def2-TZVP. The level with the largest share (83%) of the orbital that ωB97X-D3(BJ)'s ion lacks is moved to ωB97M-V's vertical ionisation energy, as is any that lies above that, and the others keep Hartree–Fock's energies, which are often too deep. The rates depend strongly on those levels, so they're rougher than the peak. It's the total over all the ions that a collision gives, but leaves out excitation followed by autoionisation. Orbitals of like energies are listed together. Atoms beyond Ne have that basis uncontracted, and SBKJC core potentials, after Huo and Kim (Chem. Phys. Lett. 319, 576). Ionisation from those cores is left out.", "on_G₀W₀'s_levels": "The same sum, on ωB97X-D3(BJ)'s orbitals in that basis, with their binding energies from PySCF's G₀W₀ (density-fitted, by analytic continuation), and with no level moved. Each estimates a band of the photoelectron spectrum, without spin–orbit coupling, though beyond about 20 eV a real band often breaks up into satellites. Levels that DFT puts deeper than 40 eV only keep DFT's energies, and are marked so. A level's make-up is Löwdin's, in the free atoms' orbitals. Each spin has levels of its own, which only roughly stand for the ion's multiplets.", "dipole_and_polarisability": "ωB97M-V without its VV10 term, in PySCF, with all electrons in x2c-TZVPPall and diffuse functions. The polarisability is the electronic part alone, from the dipole in small static fields."}, "checks_against_measurements": ["On 1 measured peak cross section of a transition metal's compound, BEB on Hartree–Fock's levels is off by 0.30 Å² (2.0%), but that is too few to judge. BEB on G₀W₀'s levels is off by 9.7%.", "The rates, and the cross sections away from the peak, aren't checked.", "On 23 measured first photoelectron bands of transition metals' compounds (mostly closed shells), G₀W₀ is off by a mean of 0.25 eV (2.6%) and at most 0.7 eV, which passes the limit of 5% that was set beforehand. Their deeper levels aren't checked.", "On 16 measured polarisabilities (of hydrides, halides, three metallocenes and OsO4), ωB97M-V is off by a mean of 0.31 Å³ (3.6%), which passes the limit of 6% that was set beforehand, as do its trends. It had no case like this one, so this counts as unchecked."], "doubts": ["Some of these results are doubtful; see the notes after them."], "vertical_ionisation_energy_eV": {"ωB97M-V": 7.78, "PBE0-D3(BJ)": 7.63, "r²SCAN-D4": 7.46, "B2GP-PLYP-D3(BJ)": 7.35, "CCSD(T)": 7.63}, "Hartree–Fock_orbitals_[binding_eV,kinetic_eV,electrons]": [[8.5, 39.3, 2, "moved to the ionisation energy"], [9.5, 36.3, 2], [11.3, 54.7, 1], [11.6, 61.6, 1], [11.9, 60.4, 2], [12.9, 73.6, 1], [13.5, 77.2, 3], [14.6, 62.3, 2], [14.7, 32.1, 1], [14.8, 37.9, 2], [15.1, 50.1, 3], [15.3, 51.4, 1], [15.5, 34.6, 3], [17.1, 55.1, 1], [17.1, 69.9, 2], [17.8, 61.0, 1], [19.9, 28.6, 2], [20.6, 36.0, 4], [26.7, 41.3, 4], [32.4, 39.0, 2], [33.1, 70.7, 1], [33.9, 73.4, 1], [69.0, 70.8, 3], [72.6, 70.8, 2], [74.1, 71.2, 1], [108.9, 44.9, 1], [112.2, 44.9, 1], [306.3, 435.9, 10], [557.5, 794.5, 2]], "BEB_cross_section_Å²": {"8 eV": 0.0448, "10 eV": 0.538, "12 eV": 1.25, "15 eV": 2.64, "20 eV": 5.89, "30 eV": 11.0, "50 eV": 15.6, "70 eV": 16.9, "100 eV": 16.8, "200 eV": 13.8, "500 eV": 8.38, "1000 eV": 5.15}, "its_peak": {"eV": 82, "Å²": 17.0}, "BEB_rate_coefficient_for_Maxwellian_electrons_m³_per_s": {"kT = 2 eV": {"value": 6.9e-16, "with_the_methods'_highest_and_lowest_ionisation_energies": [6.9e-16, 8.5e-16]}, "kT = 3 eV": {"value": 4.3e-15, "with_the_methods'_highest_and_lowest_ionisation_energies": [4.3e-15, 4.9e-15]}, "kT = 5 eV": {"value": 2.4e-14, "with_the_methods'_highest_and_lowest_ionisation_energies": [2.4e-14, 2.5e-14]}, "kT = 10 eV": {"value": 1.1e-13, "with_the_methods'_highest_and_lowest_ionisation_energies": [1.1e-13, 1.2e-13]}}, "on_G₀W₀'s_levels": {"G₀W₀_levels_[binding_eV,kinetic_eV,electrons,make-up]": [[7.8, 56.5, 2, "61% C 2p, 23% Pd 4d"], [9.0, 46.2, 1, "48% C 2p, 33% O 2p"], [9.0, 49.0, 1, "54% O 2p, 37% C 2p"], [9.8, 59.1, 1, "39% O 2p, 31% Pd 4d"], [9.8, 77.8, 1, "69% Pd 4d"], [10.0, 59.9, 1, "64% O 2p, 20% C 2p"], [10.0, 75.7, 2, "87% Pd 4d"], [10.4, 77.4, 1, "63% Pd 4d, 22% O 2p"], [10.7, 57.7, 1, "46% Pd 4d, 31% O 2p"], [10.9, 77.3, 2, "82% Pd 4d"], [11.1, 59.5, 1, "40% O 2p, 39% Pd 4d"], [12.5, 63.6, 2, "50% Pd 4d, 26% C 2p"], [13.5, 31.9, 1, "77% C 2p"], [13.7, 37.5, 4, "77% C 2p"], [14.2, 36.7, 4, "65% C 2p"], [14.4, 41.5, 1, "56% C 2p, 22% H 1s"], [15.2, 51.2, 2, "48% O 2p"], [18.0, 27.4, 2, "54% C 2p, 29% H 1s"], [18.5, 36.8, 4, "48% C 2p, 25% C 2s"], [23.0, 42.2, 4, "55% C 2s, 29% C 2p"], [27.4, 46.6, 1, "51% C 2s, 20% C 2p"], [27.6, 40.9, 1, "60% C 2s, 24% C 2p"], [28.0, 65.6, 1, "59% O 2s"], [28.7, 72.7, 1, "73% O 2s"], [61.0, 71.0, 5, "100% Pd 4p", "DFT's"], [62.6, 71.0, 1, "99% Pd 4p", "DFT's"], [96.6, 45.5, 2, "98% Pd 4s", "DFT's"], [280.4, 435.5, 10, "99% C 1s", "DFT's"], [521.7, 793.9, 2, "100% O 1s", "DFT's"]], "BEB_cross_section_Å²": {"8 eV": 0.0322, "10 eV": 0.51, "12 eV": 1.69, "15 eV": 3.95, "20 eV": 8.17, "30 eV": 14.2, "50 eV": 19.3, "70 eV": 20.5, "100 eV": 20.2, "200 eV": 16.4, "500 eV": 9.88, "1000 eV": 6.05}, "its_peak": {"eV": 78, "Å²": 20.6}, "BEB_rate_coefficient_for_Maxwellian_electrons_m³_per_s": {"kT = 2 eV": 8.7e-16, "kT = 3 eV": 5.7e-15, "kT = 5 eV": 3.2e-14, "kT = 10 eV": 1.5e-13}, "agreement": "Its first level, at 7.78 eV, is within 1% of ωB97M-V's vertical ionisation energy without its spin–orbit shift. Its peak is 21% above that on Hartree–Fock's levels, and its rate at kT = 3 eV is 34% above theirs."}, "in_ωB97M-V": {"dipole_moment_D": 3.05, "mean_polarisability_Å³": 14.5}, "atoms_in_ωB97X-D3(BJ)_Å": "Pd 0.000 0.000 0.000; C 0.034 -0.886 2.194; C 0.845 -1.683 1.329; C 0.001 -2.251 0.331; C -1.329 -1.797 0.570; C -1.308 -0.956 1.725; H 0.385 -0.316 3.054; H 1.920 -1.839 1.425; H 0.315 -2.927 -0.465; H -2.210 -2.056 -0.017; H -2.169 -0.449 2.162; O 0.092 1.840 -0.573; H -0.169 2.553 0.018", "notes_on_the_results": {"doubts": ["The methods disagree on the spin of PdCp(OH): the singlet is lower in B2GP-PLYP-D3(BJ), by up to 0.06 eV. The relaxed PdCp(OH) is taken as the triplet in every method.", "In the reference determinant of CCSD(T), PdCp(OH)⁺ at the neutral's structure is a mixture of spins (⟨S²⟩ is 0.92, against 0.75 for a pure doublet), which makes CCSD(T) less sure."]}, "run_times": ["ωB97X-D3(BJ) relaxations of a neutral species, with its vibrations, and its single points in four functionals and with spin–orbit coupling, and its ions at that structure, its Hartree–Fock orbitals and its dipole in small fields, in PySCF (13 atoms): 1,132 s on 8 vCPUs (AMD EPYC).", "ωB97X-D3(BJ) single points of a neutral and its cation, with the neutral's Hartree–Fock orbitals and G0W0 levels, in PySCF (13 atoms): 144 s on 8 vCPUs (AMD EPYC)."]}